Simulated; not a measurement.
{"formula": "Cu2HgO4", "space_group": "I4_1/amd", "property": "orbital make-up of the electronic states", "method": {"name": "r²SCAN, with Löwdin's projections of the states", "program": "our DFT code", "known_error": "In our tests on 61 crystals, our DFT code and VASP agreed within 0.05 eV on a centre and 1 point on a share nine times in ten, but another choice of orbitals often changes a share by 10 to 60% of itself, and typically moves a centre by 0.1 eV, or by 0.3 for an early metal's d and 0.7 for a metal's p."}, "notes": ["Our DFT code projects the states on free atoms' orbitals, made orthogonal by Löwdin's method, and our own script averages over energy, so counts and shares are approximate.", "A shell's centre is the mean energy of the middle 80% of its filled states, over all its element's atoms, and its marks are the means around their 10% and 90% points. Its count includes its share of the bonds, so a formally empty shell has one too.", "What a shell has below the lowest energy that is counted, as in the 2s bands of N, O and F, is left out, so its count can be short.", "Energies are from the valence-band top, and states are counted down to −12 eV, or −17 for Hg 5d. A shell may have gaps between its marks, so its centre is a mean and needn't be a level. Weight in a distant band can pull a mark far out, and the centre too.", "The shares of the highest filled and the lowest empty state are means over any states that are degenerate with them. Those within 0.3 eV can differ, since a flatter band nearby can outweigh that state.", "The rest of the states lies in shells that aren't named, such as most elements' outer s, or in no orbital, as between the atoms. Most metals' empty p shells aren't projected on, so their neighbours' counts and shares take in part of that weight.", "These states are calculated without spin–orbit coupling, which would split Hg 5d.", "The remaining notes are on the crystal's structure and ground state.", "r²SCAN binds monovalent Cu in oxides too weakly against divalent Cu and the metal, by about 0.1 eV for each Cu atom in our test against measurement. So it makes Cu₂O unstable against CuO and Cu, though the real one is stable.", "In our tests on oxides and fluorides of Cu or Ag that is beyond divalent, the gap in r²SCAN was typically 45 to 65% narrower than HSE06's, which may itself be too wide."], "structure": {"origin_choice": 2, "cell": {"a": 5.452, "c": 11.724}, "sites": [["Cu", "8c", 0, 0, 0], ["Hg", "4b", 0, 0.25, 0.375], ["O", "16h", 0, 0.0283, 0.7651]], "relaxed_in": "r²SCAN", "starting_structure": "a guess, made by putting other elements into another crystal's structure, and relaxing or resizing it with learned potentials"}, "values": {"filled_shells": {"Cu 3d": {"electrons_per_atom": 9.0, "centre_eV": -2.97, "lower_mark_eV": -5.5, "upper_mark_eV": -1.0}, "Hg 5d": {"electrons_per_atom": 9.8, "centre_eV": -5.27, "lower_mark_eV": -6.4, "upper_mark_eV": -2.8}, "O 2p": {"electrons_per_atom": 5.0, "centre_eV": -3.22, "lower_mark_eV": -6.2, "upper_mark_eV": -0.6}}, "shares_within_0.3_eV_of_the_valence_band_top_percent": {"O 2p": 61, "Cu 3d": 31, "Hg 5d": 5, "the rest": 3}, "shares_within_0.3_eV_of_the_conduction_band_bottom_percent": {"O 2p": 50, "Cu 3d": 39, "Hg 5d": 2, "the rest": 9}, "shares_of_the_highest_filled_state_percent": {"O 2p": 60, "Cu 3d": 31, "Hg 5d": 6, "the rest": 3}, "shares_of_the_lowest_empty_state_percent": {"O 2p": 49, "Cu 3d": 39, "Hg 5d": 2, "the rest": 10}}, "ground_state": {"method": "r²SCAN", "program": "our DFT code", "energy_above_hull_meV_per_atom": 40, "magnetic_order": "none"}, "notes_on_the_results": {"notes": ["The remaining notes are on the crystal's structure and ground state.", "Another structure of this formula, one built by analogy with a form of Cu₂CdO₄, in space group I4_1/a, lies 40 meV per atom below the crystal."]}, "run_times": {"this_property": ["Our DFT code, r²SCAN single point with density of states (14 atoms, 6×6×6 k-mesh, 11×11×11 k-mesh for the density of states): 12 s on 16 vCPUs (AMD EPYC)."]}}